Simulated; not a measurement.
{"material": "amorphous Ge₄₄Si₂₆Se₃₀", "nominal_atomic_percent": {"Ge": 44.0, "Se": 30.0, "Si": 26.0}, "how_its_cells_were_made": "A learned potential (a NEP) cooled 6 melts of about 100 atoms (starting temperature 1200 K) at 0.7 K/ps, under 0.3 GPa, and another, PET-MAD, annealed them. VASP, in r²SCAN+rVV10 without spin, then relaxed each glass's atoms and volume at 0 K. The melts were cooled under a load, which was chosen to bring six trial glasses near their measured densities. So fast a quench leaves more disorder than a real glass has, and the composition may really crystallise or unmix.", "cell": "Number 5 of 6. One cell's values scatter about the glass's.", "atoms_in_the_cell": {"Ge": 44, "Se": 30, "Si": 26}, "structure": {"method": "A learned potential's quench, last relaxed in r²SCAN+rVV10 by our DFT code.", "cubic_cell_side_angstrom": 13.558, "positions_angstrom": {"Ge": [[8.21, 8.25, 1.25], [8.2, 5.28, 2.89], [1.23, 11.93, 9.12], [11.78, 11.65, 11.85], [10.5, 9.64, 12.54], [7.32, 1.19, 6.32], [0.93, 9.46, 5.18], [12.34, 4.97, 2.32], [12.01, 12.65, 0.57], [9.08, 5.28, 8.1], [6.52, 2.18, 10.57], [12.17, 5.49, 13.5], [8.37, 13.17, 12.56], [3.24, 12.18, 5.39], [0.64, 11.0, 11.46], [7.84, 1.13, 8.83], [10.04, 5.59, 12.33], [10.11, 3.19, 11.46], [9.58, 2.88, 9.06], [0.13, 0.21, 5.64], [4.59, 9.28, 0.5], [0.2, 8.49, 11.39], [3.2, 10.92, 1.72], [13.15, 7.68, 0.02], [4.19, 4.37, 11.66], [5.68, 10.48, 12.0], [11.95, 1.57, 4.44], [4.4, 0.94, 10.79], [12.95, 2.61, 2.49], [12.99, 11.42, 6.06], [5.77, 6.28, 3.06], [5.97, 9.96, 4.08], [1.3, 9.81, 2.75], [11.43, 11.44, 4.15], [9.98, 7.77, 10.97], [12.73, 10.91, 2.13], [6.44, 9.02, 7.99], [4.76, 9.75, 9.77], [4.38, 12.58, 12.43], [4.97, 8.77, 5.97], [8.77, 7.88, 8.64], [8.6, 3.11, 5.4], [11.21, 13.05, 9.79], [2.14, 12.09, 13.34]], "Se": [[1.33, 5.72, 6.73], [13.22, 0.93, 10.45], [1.48, 1.59, 7.08], [7.75, 5.22, 6.11], [9.87, 13.37, 1.49], [2.37, 9.68, 8.54], [2.84, 2.71, 10.56], [8.11, 5.88, 0.35], [4.51, 3.89, 6.91], [12.09, 7.73, 9.8], [6.08, 0.04, 0.59], [7.91, 12.66, 10.17], [10.43, 8.59, 6.33], [8.55, 2.91, 2.98], [11.45, 5.17, 7.09], [6.22, 4.48, 10.33], [5.01, 2.03, 3.56], [12.4, 11.12, 8.45], [5.24, 7.47, 10.58], [1.6, 6.8, 10.41], [1.68, 0.85, 0.15], [1.74, 2.55, 2.96], [13.53, 4.2, 12.02], [11.4, 1.88, 7.82], [4.72, 3.55, 0.29], [8.24, 10.03, 13.26], [1.56, 13.0, 3.9], [8.11, 2.16, 12.51], [4.44, 13.14, 8.75], [7.71, 11.02, 7.3]], "Si": [[11.47, 6.78, 5.4], [6.08, 8.49, 2.22], [7.99, 13.22, 4.47], [0.27, 7.1, 5.2], [4.24, 6.97, 4.67], [12.31, 2.25, 12.08], [4.12, 5.33, 1.63], [10.49, 6.07, 3.39], [9.85, 9.72, 4.39], [5.04, 1.91, 5.87], [7.9, 10.91, 5.01], [3.47, 0.5, 6.86], [6.05, 0.02, 2.97], [3.18, 5.11, 5.46], [1.36, 7.74, 1.53], [13.01, 1.21, 0.51], [10.17, 8.23, 2.58], [2.94, 9.98, 6.34], [2.5, 4.66, 3.26], [3.34, 7.22, 0.41], [0.73, 6.16, 3.1], [4.62, 11.81, 3.46], [10.27, 13.5, 3.77], [10.92, 3.09, 5.99], [11.61, 9.14, 1.02], [3.42, 6.66, 11.7]]}}, "density": {"method": "The volume that VASP's r²SCAN+rVV10 gave after the learned potential's quench.", "known_error": "It was about 4% under the measured density in 32 chalcogenide glasses and films.", "g_per_cm3": 4.19}, "thermal_conductivity": {"method": "Calculated by the harmonic theory of Allen and Feldman, in r²SCAN+rVV10 without spin, by our plane-wave PAW DFT code. That relaxed the cell's atoms again at its volume, to 0.003 eV/Å, and found its force constants by perturbation theory, at 300 eV and Γ. They were interpolated to 4×4×4 wavevectors, with the long-ranged forces of the Born charges. A mode's diffusivity sums its couplings to the others by the heat flux, and we gave that sum's delta function a Gaussian's standard deviation of 0.58 meV, which is four spacings of the lower half of the modes. The modes have Bose–Einstein statistics, and the structure is frozen at every temperature. Anharmonicity, the long free paths of sound waves, any electrons' heat and a film's interfaces are left out.", "known_error": "It usually reads low, and it failed its check on changes. For about 35 chalcogenide glasses and films at room temperature, it gave a median of about 0.75 of the measured value, and 0.6 to 1.15 for eight in ten. Most bulk selenides read about 0.7, as did Ge₂Sb₂Te₅, the best-measured film, while one laboratory's films and two Te-rich glasses mostly read high. It followed the changes among bulk Ge–Ga–Se glasses, but among like tellurides it did worse than assuming none. Other temperatures are unchecked, and many such glasses soften or crystallise below 600 K.", "at_300_k_w_per_m_k": 0.244, "along_x_y_and_z_at_300_k_w_per_m_k": [0.243, 0.251, 0.239], "by_temperature_w_per_m_k": {"100 K": 0.204, "150 K": 0.226, "200 K": 0.236, "250 K": 0.241, "300 K": 0.244, "400 K": 0.247, "500 K": 0.249, "600 K": 0.25}}, "dielectric_response": {"method": "Perturbation theory in r²SCAN+rVV10 by our DFT code, on one shifted k-point, with the ions' part from the harmonic modes at Γ. One soft mode can dominate that part in a cell.", "known_error": "These weren't checked against measurements, and defect levels in a quenched cell's gap can inflate them. In 99 chalcogenide cells the electronic constant was a median 6% above that of a method in VASP, and the static one 9%. In this cell, the program warned that the k-points may be too few for this response.", "electronic_dielectric_constant": 14.6, "static_dielectric_constant": 19.5, "mean_born_charges_e": {"Ge": 0.86, "Se": -1.84, "Si": 0.67}}, "run_times": ["r²SCAN+rVV10 relaxation, perturbation theory with a field and Allen–Feldman sums in our DFT code (100 atoms): 721 s on 16 vCPUs (AMD EPYC)."]}